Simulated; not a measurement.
{"formula": "Nb2Pd3Se8", "space_group": "Pbam", "property": "refractive index and optical absorption", "method": {"name": "r²SCAN by independent particles, moved to HSE06's gap, without excitons, local fields, phonons or spin–orbit coupling", "program": "dft", "known_error": "In our tests on 54 crystals with direct gaps over 1.2 eV, it missed the refractive index measured below the gap by 3% on average, while Abbe numbers were about a quarter too high, and absorption near the edge was often only half the measured."}, "notes": ["The onsets share the error of HSE06's gap. In our tests on nine compounds of Pd, Pt or Ir without moments, none an oxide, fluoride or chloride, HSE06 missed the measured gap by 0.3 eV on average, either way.", "Coordinates of k are in the reciprocal axes of the conventional cell."], "values": {"refractive_index_at_long_wavelengths": 3.73, "electronic_permittivity": 13.9, "refractive_index_at_589_nm": 3.87, "refractive_index_at_589_nm_by_polarisation": {"along a": 3.91, "along b": 3.66, "along c": 4.04}, "birefringence_at_long_wavelengths": 0.14, "birefringence_at_589_nm": 0.38, "abbe_number": null, "onset_of_direct_absorption_at_1_per_μm_eV": 1.08, "onset_above_band_gap_eV": 0.07, "onset_of_direct_absorption_at_10_per_μm_eV": 1.46, "direct_absorption_at_589_nm_per_μm": 36, "efficiency_of_an_ideal_solar_cell_0.5_μm_thick_by_direct_absorption_percent": 28.9}, "structure": {"cell": {"a": 11.029, "b": 15.384, "c": 3.592}, "sites": [["Pd", "2a", 0, 0, 0], ["Pd", "4g", 0.1398, 0.2776, 0], ["Nb", "4h", 0.2, 0.8776, 0.5], ["Se", "4g", 0.0316, 0.8427, 0], ["Se", "4g", 0.2227, 0.0011, 0], ["Se", "4h", 0.0672, 0.3756, 0.5], ["Se", "4h", 0.2341, 0.7131, 0.5]], "relaxed_in": "r²SCAN", "starting_structure": "a calculated one from the Materials Project"}, "ground_state": {"method": "r²SCAN", "program": "dft", "energy_above_hull_meV_per_atom": 0, "magnetic_order": "none"}, "notes_on_the_results": {"notes": ["Every transition is moved up by 0.30 eV, which makes the least direct gap 1.08 eV, as in HSE06. The band gap in HSE06 is 1.01 eV, and without phonons nothing is absorbed between the two.", "The transition across r²SCAN's least direct gap, at a point near k = (0, 0.17, 0), is weak: its Kane energy 2|p|²/m is 0.57 eV, as a mean over polarisations (1.7 along a, 0.00 along b and 0.00 along c). The first transition at that point whose mean Kane energy is 1 eV or more lies 0.58 eV higher.", "Some polarisation reaches 1 per μm at 1.08 eV, and at 1.32 eV all of them do, a spread of 0.24 eV. By axis, it is first reached at 1.08 eV along a, 1.15 eV along b and 1.32 eV along c.", "Up to 8 eV, the mean ε₂, smoothed, has peaks of 15 at 1.8 eV, 14 at 2.6 eV and 6.7 at 6.0 eV.", "Light of 589 nm lies above the direct gap, so the index there is the real part of a complex one, which we haven't tested and which can change fast with the wavelength. The mean index doesn't rise from 656 nm to 486, where it is 3.89 and 3.63, so it has no Abbe number.", "Sunlight (AM1.5G) offers 47.9 mA/cm² above the band gap of 1.01 eV, of which a film 500 nm thick on a mirror, with no reflection at its front, absorbs 44.0 by direct transitions. With only the radiative loss of a perfect absorber with that gap, a film's efficiency would be 28.9%.", "The remaining notes are on the crystal's structure and ground state.", "At its size, the gap in r²SCAN is typically 20 to 40% too narrow, by our tests, and can be under half the real one."]}, "run_times": {"this_property": ["HSE06 single point with band energies (26 atoms, 24 k-points, bands at 8 k-points): 69 s on 32 vCPUs (AMD EPYC).", "HSE06 single point (26 atoms, 24 k-points): 4.3 min on 32 vCPUs (AMD EPYC).", "r²SCAN single point with independent-particle optics, 2 runs (26 atoms, 60 k-points): 60 s (1 k-point for the optics, 88 empty bands) and 26 min (163 empty bands) on 16 vCPUs (AMD EPYC).", "Together these used 10 vCPU-hours."]}}